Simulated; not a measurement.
{"formula": "Ba2CdAsP", "space_group": "Cmc2_1", "property": "spin–orbit splittings at the band edges", "method": {"name": "r²SCAN with spin–orbit coupling", "program": "dft", "known_error": "In our tests on 11 semiconductors with no atom heavier than tellurium, r²SCAN's split-off energies were typically 5% under the measured ones (in Carrier and Wei, arXiv:cond-mat/0403409), while its gaps are usually too narrow, and its spin splittings have had only one test against measurement (Sakano et al., arXiv:1205.3005)."}, "notes": ["The bands, and so the gap, were made self-consistent with spin–orbit coupling, with no atom moved."], "caution": "The crystal's structure or ground state is in some doubt; see the notes after the results.", "structure": {"cell": {"a": 4.523, "b": 17.112, "c": 8.079}, "sites": [["Ba", "4a", 0, 0.0414, 0], ["Ba", "4a", 0, 0.2073, 0.3437], ["Cd", "4a", 0, 0.4043, 0.149], ["As", "4a", 0, 0.4391, 0.8019], ["P", "4a", 0, 0.1701, 0.7258]], "relaxed_in": "r²SCAN+rVV10", "starting_structure": "a calculated one, made by putting other elements into a structure from the Materials Project or the Crystallography Open Database and relaxing it with the learned potential PET-OMat"}, "values": {"r²SCAN_gap_without_the_coupling_eV": 0.87, "r²SCAN_gap_with_the_coupling_eV": 0.85, "valence_top_at": "Γ", "conduction_bottom_at": "Γ", "valence_spin_splitting_meV": 0, "valence_spin_splitting_coefficient_α_eV_Å": 0.08, "conduction_spin_splitting_meV": 0, "conduction_spin_splitting_coefficient_α_eV_Å": 0.1}, "ground_state": {"method": "r²SCAN+rVV10", "program": "dft", "energy_above_hull_meV_per_atom": 0, "magnetic_order": "none"}, "notes_on_the_results": {"notes": ["Without the coupling, the valence edge at Γ has three levels within 262 meV. With it, the second pair of levels there lies 218 meV lower than the first, and the third 322 meV lower. The closest fit to one threefold level has a split-off energy of 131 meV. That doesn't count as a value, since unrelated levels can fit an energy so far under their spread by chance.", "Without the coupling, the conduction edge isn't a threefold level that lies clear of the other bands, so it gets no split-off energy.", "Spins at the valence edge: the band's two branches lie within 1 meV of each other. Near Γ they part by 2αk, with a linear coefficient α of 0.08 eV Å along [1 0 0], under 0.05 along [0 1 0], and next to nothing at right angles to both. The spins turn the opposite way to k as k goes round the point, in Dresselhaus's pattern. Their component along any one axis makes up at most 74% of their squared length, with each direction of k weighted by its splitting squared. But the spin–orbit field that splits the branches keeps less to one axis than the spins do, since they follow it more fully along some axes than along others. The field's share, which is the largest α² over the sum of α² along α's three principal axes, is 70%, and counts as the overall share. Rashba's pattern makes up 6% of the spins' squared length, with the same weights.", "Spins at the conduction edge: the band's two branches lie within 1 meV of each other. Near Γ they part by 2αk, with a linear coefficient α of 0.10 eV Å across [0 0 1] and next to nothing along it. The spins circle round the point at right angles to k, in Rashba's pattern. Their component along any one axis makes up at most 55% of their squared length, with each direction of k weighted by its splitting squared. Rashba's pattern makes up 100% of the spins' squared length, with the same weights.", "The remaining notes are on the crystal's structure and ground state.", "At its size, the gap in r²SCAN+rVV10 is typically 20 to 40% too narrow, by our tests, and can be under half the real one."]}, "run_times": {"this_property": ["r²SCAN single point, 2 runs (10 atoms): 16 s (45 k-points) and 48 s (144 k-points) on 4 vCPUs (Intel Xeon).", "r²SCAN single point with band energies (10 atoms, 80 k-points, bands at 96 k-points): 28 s on 16 vCPUs (Intel Xeon).", "r²SCAN single point with band energies (10 atoms, 80 k-points, bands at 4 k-points): 38 s on 4 vCPUs (Intel Xeon).", "r²SCAN+SOC single point with band energies (10 atoms, 48 k-points, with a search for the band edges over many further k-points): 88 s on 16 vCPUs (Intel Xeon).", "Together these used 38 vCPU-minutes."]}}